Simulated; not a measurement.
{"material": "amorphous Al₀.₈Si₀.₂O₁.₁₆N₀.₂₉ on GaN", "family": "amorphous insulators on GaN and silicon carbide", "design": {"channel": "GaN", "host": "Al", "guest": "Si", "share": 0.2, "nitrogen": 0.2}, "what": "one cell of amorphous Al₀.₈Si₀.₂O₁.₁₆N₀.₂₉", "formula": "Al41N15O59Si10", "method": "Quenched from the melt with the learned potential PET-MAD, which also gave the vibrations, and relaxed with its cell in r²SCAN (our DFT code). The gap with vibrations is from one snapshot, so its difference from the gap at rest is noisy. A gap is at Γ. It passes over one filled level for every 20 anions, and up to as many empty ones that are spread over fewer than ten atoms. The optical permittivity is from r²SCAN in VASP.", "check_against_measurements": {"summary": "Barriers for holes were compared with 18 photoemission values from three groups, mostly of simple oxides on GaN. A change of insulator within one group's values was 0.63 eV off, against 1.03 eV for predicting no change, but among the metal oxides alone it was hardly better than predicting no change. Barriers for electrons failed the same check (1.6 eV off, no better than no change), and oxynitrides, the interface's own dipole and the other properties are unchecked.", "properties": {"barrier for holes": {"bar": "missed, with an error in a change of 0.63 eV, where 0.5 was allowed and predicting no change gives 1.03", "least_change_taken_as_resolved": "0.65 eV"}}, "failed": {"barrier for electrons": "an error in a change of 1.63 eV, against a bar of 0.50 and 1.60 for predicting no change"}}, "known_limit": "Against 12 measured cases on GaN and SiC, ten of this method's conduction edges were within about 0.8 eV, as often high as low. MgO's was about 3 eV too low, and that of an oxide of Al and Ti 1.5 eV too high. So a change in the barrier for electrons between insulators was no better than predicting none.", "caveats": ["By our own rule, a cell is partly crystallised if its cations' strongest Bragg peak is over half a perfect crystal's. Glassy ones have 0.15 to 0.4 of it, and some lie between.", "The hybrid's gaps of these glasses can miss those of real films by about 2 eV either way. Silica's is 9.9 eV against a measured 8.9 (Afanas'ev and Stesmans, 2000), and MgO's barriers on GaN are 2.3 eV for holes and 0.1 for electrons, against a measured 1.2 and 2.8 (Supardan and colleagues, 2019)."], "quench_ps": 14.1, "partly_crystallised": false, "gap_ev": {"r2scan": 4.082, "hse06": 5.012, "dielectric_dependent_pbe0": 6.776, "dielectric_dependent_pbe0_with_vibrations": 6.53}, "cations": {"Al": {"anions_around": 4.293, "median_bond_angstrom": 1.826}, "Si": {"anions_around": 4.0, "median_bond_angstrom": 1.675}}, "largest_force_left_ev_angstrom": 0.033, "structure_from_learned_potential": {"lattice_angstrom": [[11.602, 0.0, 0.0], [0.0, 11.602, 0.0], [0.0, 0.0, 11.602]], "sites_fractional": [["Si", 0.2748, 0.3608, 0.8411], ["O", 0.0289, 0.4985, 0.8659], ["N", 0.8953, 0.0668, 0.2818], ["O", 0.1181, 0.1593, 0.341], ["O", 0.8277, 0.4994, 0.2984], ["O", 0.29, 0.4896, 0.2138], ["O", 0.7742, 0.0995, 0.8585], ["Al", 0.5897, 0.3837, 0.5967], ["N", 0.2517, 0.8709, 0.1042], ["Si", 0.7491, 0.8486, 0.2723], ["O", 0.4319, 0.4492, 0.5334], ["N", 0.1148, 0.4337, 0.3683], ["N", 0.2353, 0.6322, 0.0287], ["N", 0.8588, 0.3245, 0.8659], ["Al", 0.9701, 0.643, 0.5784], ["O", 0.1732, 0.9567, 0.8825], ["Al", 0.2167, 0.4812, 0.0786], ["Al", 0.1695, 0.234, 0.0424], ["Si", 0.7275, 0.4498, 0.2006], ["Si", 0.0326, 0.0533, 0.34], ["O", 0.8212, 0.1631, 0.0948], ["Al", 0.0211, 0.7776, 0.3412], ["Al", 0.0848, 0.6698, 0.089], ["Al", 0.8755, 0.1799, 0.9519], ["Al", 0.1334, 0.4943, 0.7338], ["Si", 0.8166, 0.7752, 0.0509], ["Al", 0.8387, 0.2217, 0.2449], ["O", 0.8442, 0.2786, 0.4163], ["O", 0.973, 0.06, 0.4758], ["Al", 0.813, 0.4263, 0.4349], ["Al", 0.7068, 0.113, 0.7142], ["Al", 0.0166, 0.9179, 0.8994], ["O", 0.8755, 0.8179, 0.3343], ["O", 0.6728, 0.4532, 0.4853], ["Si", 0.3896, 0.3214, 0.4849], ["Si", 0.1372, 0.3814, 0.5025], ["Al", 0.8467, 0.9603, 0.4222], ["O", 0.8846, 0.893, 0.5576], ["O", 0.8517, 0.6917, 0.6825], ["O", 0.9289, 0.9451, 0.7798], ["Al", 0.9499, 0.4587, 0.2018], ["O", 0.8142, 0.5811, 0.8773], ["Al", 0.7765, 0.819, 0.6343], ["N", 0.6955, 0.9256, 0.3865], ["Si", 0.2617, 0.9802, 0.0025], ["O", 0.2765, 0.5008, 0.798], ["Al", 0.7327, 0.5755, 0.5909], ["N", 0.2344, 0.3628, 0.9784], ["O", 0.4237, 0.6871, 0.2283], ["N", 0.133, 0.7107, 0.2404], ["Al", 0.7161, 0.3566, 0.7905], ["Al", 0.191, 0.5649, 0.3085], ["O", 0.4008, 0.3067, 0.3509], ["Al", 0.6537, 0.5662, 0.8374], ["Al", 0.2293, 0.9917, 0.7306], ["O", 0.9345, 0.7081, 0.0848], ["O", 0.6921, 0.7027, 0.0524], ["O", 0.6144, 0.923, 0.9055], ["O", 0.0353, 0.6906, 0.4573], ["Al", 0.9461, 0.6374, 0.8185], ["O", 0.4585, 0.3389, 0.1103], ["O", 0.4813, 0.254, 0.5708], ["Al", 0.9538, 0.0078, 0.6436], ["Al", 0.4322, 0.1913, 0.7077], ["O", 0.5922, 0.699, 0.8246], ["O", 0.9677, 0.3102, 0.2208], ["O", 0.3948, 0.3046, 0.7993], ["O", 0.6715, 0.2645, 0.6794], ["Al", 0.87, 0.0203, 0.1295], ["Al", 0.529, 0.4333, 0.0239], ["O", 0.2001, 0.8506, 0.6735], ["O", 0.6918, 0.7212, 0.5441], ["O", 0.8728, 0.5268, 0.5364], ["O", 0.6567, 0.7364, 0.2793], ["O", 0.449, 0.5425, 0.9619], ["Al", 0.3558, 0.3475, 0.214], ["O", 0.1928, 0.4894, 0.5811], ["O", 0.2112, 0.2889, 0.1819], ["Al", 0.6208, 0.7929, 0.4298], ["O", 0.8322, 0.4658, 0.1004], ["Al", 0.4903, 0.9846, 0.841], ["N", 0.654, 0.4263, 0.9274], ["O", 0.0283, 0.2347, 0.9749], ["Al", 0.5733, 0.6758, 0.1601], ["O", 0.5453, 0.1025, 0.7578], ["O", 0.713, 0.9407, 0.7032], ["O", 0.3878, 0.9972, 0.9496], ["Si", 0.3787, 0.7316, 0.3557], ["O", 0.8452, 0.1248, 0.6309], ["Al", 0.1573, 0.209, 0.6532], ["O", 0.4792, 0.7626, 0.4406], ["N", 0.0449, 0.289, 0.5624], ["Al", 0.021, 0.3443, 0.8665], ["N", 0.1494, 0.3248, 0.7654], ["O", 0.3828, 0.6707, 0.6271], ["Al", 0.3293, 0.5624, 0.5496], ["O", 0.2122, 0.0953, 0.0559], ["O", 0.2941, 0.1278, 0.6893], ["N", 0.0644, 0.6327, 0.7023], ["O", 0.3956, 0.9262, 0.735], ["N", 0.087, 0.9231, 0.3071], ["O", 0.612, 0.5206, 0.1641], ["O", 0.2568, 0.2921, 0.524], ["O", 0.0688, 0.516, 0.1315], ["Al", 0.3474, 0.7905, 0.6995], ["Al", 0.768, 0.9449, 0.8493], ["O", 0.29, 0.7288, 0.828], ["Al", 0.5977, 0.7792, 0.947], ["Al", 0.9213, 0.2064, 0.5241], ["O", 0.2989, 0.6234, 0.4084], ["Al", 0.1054, 0.2958, 0.2871], ["O", 0.3027, 0.8448, 0.3327], ["N", 0.6617, 0.4874, 0.7015], ["N", 0.7825, 0.8889, 0.138], ["Al", 0.8099, 0.4494, 0.9542], ["O", 0.487, 0.7566, 0.0481], ["O", 0.0952, 0.0665, 0.6758], ["Si", 0.196, 0.8535, 0.2399], ["Al", 0.1457, 0.7472, 0.773], ["Al", 0.3277, 0.6018, 0.9005], ["O", 0.9547, 0.0061, 0.0046], ["O", 0.04, 0.7619, 0.8854], ["Al", 0.3421, 0.7362, 0.0944], ["O", 0.8187, 0.8205, 0.9196], ["O", 0.7162, 0.3179, 0.2322]]}, "structure_after_r2scan": {"lattice_angstrom": [[11.09, -0.0, -0.263], [-0.0, 11.635, 0.07], [-0.263, 0.07, 12.228]], "sites_fractional": [["Si", 0.2781, 0.3665, 0.848], ["O", 0.0264, 0.5069, 0.872], ["N", 0.9046, 0.0794, 0.2517], ["O", 0.1178, 0.16, 0.3561], ["O", 0.8231, 0.4909, 0.3088], ["O", 0.302, 0.4781, 0.2047], ["O", 0.7757, 0.0961, 0.8494], ["Al", 0.6081, 0.3838, 0.6141], ["N", 0.2534, 0.8863, 0.101], ["Si", 0.7579, 0.8484, 0.2706], ["O", 0.4182, 0.4734, 0.5276], ["N", 0.1023, 0.4244, 0.3548], ["N", 0.2347, 0.6395, 0.0216], ["N", 0.8648, 0.3288, 0.8869], ["Al", 0.028, 0.6089, 0.5579], ["O", 0.1689, 0.9609, 0.8842], ["Al", 0.2816, 0.4909, 0.0595], ["Al", 0.1852, 0.2358, 0.0479], ["Si", 0.732, 0.4479, 0.2026], ["Si", 0.0278, 0.0549, 0.3328], ["O", 0.8071, 0.156, 0.072], ["Al", 0.0441, 0.7804, 0.3378], ["Al", 0.0881, 0.6642, 0.0937], ["Al", 0.8819, 0.1739, 0.9481], ["Al", 0.1265, 0.5014, 0.7564], ["Si", 0.8161, 0.7786, 0.0528], ["Al", 0.8363, 0.2166, 0.2053], ["O", 0.8271, 0.2856, 0.4305], ["O", 0.9553, 0.0514, 0.456], ["Al", 0.8111, 0.4309, 0.4473], ["Al", 0.706, 0.1136, 0.712], ["Al", 0.0089, 0.9099, 0.9058], ["O", 0.8896, 0.8191, 0.3401], ["O", 0.6752, 0.4612, 0.5079], ["Si", 0.3941, 0.3439, 0.4857], ["Si", 0.1266, 0.3772, 0.49], ["Al", 0.8503, 0.9332, 0.4408], ["O", 0.8903, 0.884, 0.5738], ["O", 0.8174, 0.688, 0.7139], ["O", 0.9228, 0.9394, 0.7849], ["Al", 0.9624, 0.4549, 0.2322], ["O", 0.8065, 0.5842, 0.8963], ["Al", 0.7732, 0.8133, 0.6408], ["N", 0.6985, 0.914, 0.3813], ["Si", 0.2705, 0.9826, 0.994], ["O", 0.2845, 0.5073, 0.8083], ["Al", 0.7473, 0.5801, 0.6096], ["N", 0.225, 0.3687, 0.9762], ["O", 0.4232, 0.6846, 0.2183], ["N", 0.1469, 0.7234, 0.2295], ["Al", 0.7202, 0.3557, 0.8088], ["Al", 0.1882, 0.5534, 0.2784], ["O", 0.418, 0.3178, 0.3615], ["Al", 0.6481, 0.5588, 0.8455], ["Al", 0.2175, 0.0009, 0.7364], ["O", 0.9369, 0.7082, 0.0812], ["O", 0.6865, 0.7059, 0.0465], ["O", 0.6091, 0.9001, 0.8805], ["O", 0.0603, 0.6947, 0.4509], ["Al", 0.933, 0.6371, 0.8199], ["O", 0.4616, 0.3243, 0.1185], ["O", 0.4815, 0.2788, 0.5842], ["Al", 0.9436, 0.0026, 0.6581], ["Al", 0.4288, 0.2053, 0.71], ["O", 0.5298, 0.6604, 0.8566], ["O", 0.9681, 0.306, 0.2096], ["O", 0.4004, 0.3069, 0.8103], ["O", 0.681, 0.2672, 0.6966], ["Al", 0.8721, 0.0187, 0.118], ["Al", 0.5356, 0.4196, 0.039], ["O", 0.1696, 0.8623, 0.6832], ["O", 0.7007, 0.7188, 0.5416], ["O", 0.8866, 0.5334, 0.5397], ["O", 0.6676, 0.7305, 0.2705], ["O", 0.4234, 0.5183, 0.9953], ["Al", 0.3685, 0.3369, 0.2247], ["O", 0.1607, 0.5036, 0.5557], ["O", 0.2241, 0.2685, 0.1881], ["Al", 0.6314, 0.7754, 0.4194], ["O", 0.8391, 0.4724, 0.1147], ["Al", 0.4857, 0.9813, 0.824], ["N", 0.6484, 0.4234, 0.9349], ["O", 0.0386, 0.2263, 0.9812], ["Al", 0.5734, 0.6751, 0.1559], ["O", 0.5413, 0.103, 0.751], ["O", 0.707, 0.9375, 0.699], ["O", 0.3977, 0.9755, 0.9365], ["Si", 0.3804, 0.723, 0.3397], ["O", 0.8373, 0.1162, 0.6221], ["Al", 0.1391, 0.2203, 0.6667], ["O", 0.4889, 0.7278, 0.4265], ["N", 0.0393, 0.2859, 0.5581], ["Al", 0.0356, 0.3518, 0.8924], ["N", 0.1438, 0.3371, 0.7709], ["O", 0.3396, 0.6963, 0.5986], ["Al", 0.3076, 0.5793, 0.5254], ["O", 0.2538, 0.1091, 0.0337], ["O", 0.2838, 0.142, 0.6957], ["N", 0.0553, 0.6325, 0.7038], ["O", 0.3792, 0.9349, 0.7224], ["N", 0.0984, 0.9301, 0.3048], ["O", 0.6109, 0.5188, 0.1614], ["O", 0.2573, 0.3088, 0.5122], ["O", 0.0724, 0.5285, 0.1646], ["Al", 0.3229, 0.8012, 0.6873], ["Al", 0.7656, 0.9402, 0.8412], ["O", 0.291, 0.7325, 0.8149], ["Al", 0.5784, 0.7712, 0.9463], ["Al", 0.9119, 0.1963, 0.5151], ["O", 0.2914, 0.6179, 0.383], ["Al", 0.1099, 0.2823, 0.2795], ["O", 0.3236, 0.8495, 0.3195], ["N", 0.6703, 0.488, 0.7158], ["N", 0.7871, 0.8858, 0.1419], ["Al", 0.8127, 0.4518, 0.9727], ["O", 0.4762, 0.7549, 0.0468], ["O", 0.0791, 0.0771, 0.6856], ["Si", 0.2056, 0.8674, 0.2319], ["Al", 0.1337, 0.7496, 0.7752], ["Al", 0.3575, 0.619, 0.8946], ["O", 0.9585, 0.0088, 0.0012], ["O", 0.0323, 0.7583, 0.8805], ["Al", 0.3303, 0.7441, 0.0956], ["O", 0.8243, 0.8343, 0.9321], ["O", 0.7138, 0.3137, 0.2144]]}, "run_times": ["r²SCAN and HSE06 on the channel's crystal in our DFT code (4 atoms): 11 s on 16 vCPUs (Intel Xeon).", "melt, quench and vibrations of the glass with PET-MAD, 6 runs (125 atoms): 2,082 to 2,630 s each on 4 vCPUs (AMD EPYC).", "r²SCAN relaxation of the glass in our DFT code, 6 runs (125 atoms): 127 to 784 s each on 16 vCPUs (Intel Xeon).", "levels of the glass in our DFT code, once with HSE06 and twice with dielectric-dependent PBE0, 6 runs (125 atoms): 215 to 430 s each on 16 vCPUs (Intel Xeon).", "melt and quench of the insulator on the channel with PET-MAD, 10 runs (311 atoms): 1,290 to 1,848 s each on 16 vCPUs (AMD EPYC).", "r²SCAN relaxation of the stack in our DFT code, 10 runs (401 atoms): 410 to 2,162 s each on 16 vCPUs (AMD EPYC, Intel Xeon)."]}